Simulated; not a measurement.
{"material": "CaSnO₃/KNbO₃ on KTaO₃(001)", "family": "junctions of perovskite oxides", "design": {"substrate": "KTaO3", "face": "001", "first": "CaSnO3", "second": "KNbO3"}, "junction": "CaSnO₃/KNbO₃ on KTaO₃(001)", "structure": "perovskite", "substrate": "KTaO₃", "face": "(001)", "method": {"program": "dft", "version": "0.2.0 for most permittivities and relaxations of superlattices", "settings": "PAW at 520 eV. Each layer is relaxed in r²SCAN as a strained bulk crystal. Its band edges are those of a dielectric-dependent hybrid, which is PBE0 with its share of exact exchange set once to the inverse of the layer's electronic permittivity in r²SCAN. r²SCAN adds the shifts from a finer k-mesh and from spin–orbit coupling. The potentials at the atoms of an r²SCAN superlattice line up the two layers, whose middles are held while the interfaces relax, and the barriers are the mean of its two interfaces'."}, "check_against_measurements": {"summary": "The barrier for holes was compared with five measured junctions (Schafranek et al., 2011; Treske et al., 2015; Baniecki et al., 2017; Kim et al., 2019; Hoffmann et al., 2026), which are too few for a verdict. Two of the five are photoemission values that their authors think 0.3 and 0.4 eV too small, and two more junctions were left out since laboratories disagree. Its mean error was 0.58 eV in a value, more than the measured values' mean size of 0.34 eV, and 0.43 eV in a change between two junctions, which beats predicting no change (0.73 eV) only through one of the five. Two barriers calculated as 1.1 eV were measured as 0.16 and 0.30 eV, and one calculated as −0.54 eV as 0.15 eV. HSE06, which hadn't been chosen beforehand, did better on the same five, with 0.37 eV in a value and 0.16 eV in a change. The barrier for electrons did worse than predicting no change, with a mean error of 1.2 eV on six junctions, whose values were derived from valence offsets and gaps, or from tunnelling fits that their authors call underestimates (Kim et al., 2017 and 2019; Cho et al., 2021). Alloys and the gaps are unchecked.", "properties": {"barrier for holes": {"bar": "missed, with too few cases, an error in a change of 0.43 eV, against a bar of 0.35 and 0.73 for predicting no change, and an error in a value of 0.58 eV, against a bar of 0.17", "least_change_taken_as_resolved": "0.75 eV"}}, "failed": {"barrier for electrons": "an error in a change of 0.83 eV, against a bar of 0.13 and 0.27 for predicting no change"}}, "warnings": "An alloy is one small ordered cell, the interfaces are undoped, and the atoms don't vibrate. Whether a layer could be grown, or would relax its strain, separate or take another structure, is untested. Each bulk layer keeps a centre of inversion, so a ferroelectric is calculated unpolarised. The superlattice's free planes can polarise. In five junctions with a titanate, barring their moves in the plane changed the r²SCAN line-up by up to 0.05 eV. Relaxed in the DFT code's r²SCAN, eleven alloys' lattice constants lay from 0.1% below to 0.8% above the interpolated ones, so an alloy's strains can be out by that much. Two B cations in equal amounts are in rock-salt order, whose gap may be far from a random alloy's. The layers share an AO plane at one interface and a BO₂ plane at the other, and the barriers are the mean of the two. Those planes leave no charge even where the cations' valences differ, so any electron gas is left out.", "definitions": "The barrier for electrons is the second layer's conduction edge less the first's, and that for holes is the first's valence edge less the second's. Of the four methods, the last is the result, and the only one that the check against measurements speaks of. The substrate only sets the lattice in the plane. Strain is positive under tension, against a lattice that in an alloy is interpolated linearly between calculated ones.", "barriers_from_the_first_layer_into_the_second_eV": {"r²SCAN": {"electrons": -0.94, "holes": -0.288}, "HSE06": {"electrons": -0.892, "holes": -0.347}, "dielectric-dependent hybrid": {"electrons": -1.065, "holes": -0.812}, "that hybrid with spin–orbit coupling": {"electrons": -1.107, "holes": -0.818}}, "calculated_alignment": "straddling (type I)", "layers": [{"material": "CaSnO₃", "is_an_ordered_model_of_an_alloy": false, "strains_along_the_cell_vectors_in_the_plane_percent": [0.89, 0.89], "principal_strains_in_the_plane_percent": [0.89, 0.89], "strain_along_the_growth_percent": -0.7, "mean_bonds_A": {"Sn–O": 2.07}, "mean_B_O_B_angles_degrees": {"in the plane": 148.1, "across the plane": 144.8}, "electronic_permittivity_r2scan": 3.96, "share_of_exact_exchange": 0.253, "orbitals_of_the_edges_r2scan": {"valence": {"O 2p": 0.99}, "conduction": {"O 2s": 0.24, "O 2p": 0.232, "Sn 5s": 0.384, "Ca 3s": 0.007, "Ca 4s": 0.137}}, "gap_eV": {"r²SCAN": 3.179, "HSE06": 4.072, "dielectric-dependent hybrid": 4.824, "that hybrid with spin–orbit coupling": 4.827}, "structure_before_relaxing_A": {"symbols": ["O", "O", "O", "O", "O", "O", "O", "O", "O", "O", "O", "O", "Sn", "Sn", "Sn", "Sn", "Ca", "Ca", "Ca", "Ca"], "cell": [[5.643, 0.0, 0.0], [0.0, 5.643, 0.0], [0.0, 0.0, 7.866878]], "positions": [[1.269675, 1.551825, -0.196689], [4.091175, 1.269675, 0.196689], [1.551825, 4.373325, -0.196689], [4.373325, 4.091175, 0.196689], [0.282125, 0.0, 1.96672], [2.539375, 2.8215, 1.96672], [1.269675, 1.551825, 4.130128], [4.091175, 1.269675, 3.73675], [1.551825, 4.373325, 4.130128], [4.373325, 4.091175, 3.73675], [-0.282125, 0.0, 5.900159], [3.103625, 2.8215, 5.900159], [0.0, 0.0, 0.0], [2.8215, 2.8215, 0.0], [0.0, 0.0, 3.933439], [2.8215, 2.8215, 3.933439], [2.8215, 0.0, 1.96672], [0.0, 2.8215, 1.96672], [2.8215, 0.0, 5.900159], [0.0, 2.8215, 5.900159]]}, "structure_after_relaxing_A": {"symbols": ["O", "O", "O", "O", "O", "O", "O", "O", "O", "O", "O", "O", "Sn", "Sn", "Sn", "Sn", "Ca", "Ca", "Ca", "Ca"], "cell": [[5.643, 0.0, 0.0], [0.0, 5.643, 0.0], [0.0, 0.0, 7.853621]], "positions": [[1.133574, 1.678957, 7.433185], [3.955074, 1.142543, 0.420437], [1.687926, 4.500457, 7.433185], [4.509426, 3.964043, 0.420437], [0.583394, 0.215783, 1.963405], [2.238106, 3.037283, 1.963405], [1.133574, 1.678957, 4.347247], [3.955074, 1.142543, 3.506374], [1.687926, 4.500457, 4.347247], [4.509426, 3.964043, 3.506374], [5.059606, -0.215783, 5.890216], [3.404894, 2.605717, 5.890216], [-0.0, -0.0, 0.0], [2.8215, 2.8215, 0.0], [0.0, -0.0, 3.926811], [2.8215, 2.8215, 3.926811], [2.88432, -0.271261, 1.963405], [-0.06282, 2.550239, 1.963405], [2.75868, 0.271261, 5.890216], [0.06282, 3.092761, 5.890216]]}}, {"material": "KNbO₃", "is_an_ordered_model_of_an_alloy": false, "strains_along_the_cell_vectors_in_the_plane_percent": [-0.16, -0.16], "principal_strains_in_the_plane_percent": [-0.16, -0.16], "strain_along_the_growth_percent": 0.06, "mean_bonds_A": {"Nb–O": 1.996}, "mean_B_O_B_angles_degrees": {"in the plane": 180.0, "across the plane": 180.0}, "electronic_permittivity_r2scan": 5.73, "share_of_exact_exchange": 0.175, "orbitals_of_the_edges_r2scan": {"valence": {"O 2p": 1.0}, "conduction": {"Nb 4d": 1.0}}, "gap_eV": {"r²SCAN": 1.952, "HSE06": 2.834, "dielectric-dependent hybrid": 2.947, "that hybrid with spin–orbit coupling": 2.902}, "structure_before_relaxing_A": {"symbols": ["O", "O", "O", "O", "O", "O", "O", "O", "O", "O", "O", "O", "Nb", "Nb", "Nb", "Nb", "K", "K", "K", "K"], "cell": [[5.643, 0.0, 0.0], [0.0, 5.643, 0.0], [0.0, 0.0, 7.999645]], "positions": [[1.269675, 1.551825, -0.20002], [4.091175, 1.269675, 0.20002], [1.551825, 4.373325, -0.20002], [4.373325, 4.091175, 0.20002], [0.28211, 0.0, 1.999911], [2.53939, 2.8215, 1.999911], [1.269675, 1.551825, 4.199842], [4.091175, 1.269675, 3.799803], [1.551825, 4.373325, 4.199842], [4.373325, 4.091175, 3.799803], [-0.28211, 0.0, 5.999734], [3.10361, 2.8215, 5.999734], [0.0, 0.0, 0.0], [2.8215, 2.8215, 0.0], [0.0, 0.0, 3.999823], [2.8215, 2.8215, 3.999823], [2.8215, 0.0, 1.999911], [0.0, 2.8215, 1.999911], [2.8215, 0.0, 5.999734], [0.0, 2.8215, 5.999734]]}, "structure_after_relaxing_A": {"symbols": ["O", "O", "O", "O", "O", "O", "O", "O", "O", "O", "O", "O", "Nb", "Nb", "Nb", "Nb", "K", "K", "K", "K"], "cell": [[5.643, 0.0, 0.0], [0.0, 5.643, 0.0], [0.0, 0.0, 7.997081]], "positions": [[1.410723, 1.410778, 7.997016], [4.232223, 1.410722, 6.5e-05], [1.410777, 4.232278, 7.997016], [4.232277, 4.232222, 6.5e-05], [0.000109, 3e-06, 1.99927], [2.821391, 2.821503, 1.99927], [1.410723, 1.410778, 3.998606], [4.232223, 1.410722, 3.998476], [1.410777, 4.232278, 3.998606], [4.232277, 4.232222, 3.998476], [5.642891, -3e-06, 5.997811], [2.821609, 2.821497, 5.997811], [0.0, 0.0, 0.0], [2.8215, 2.8215, 0.0], [0.0, 0.0, 3.998541], [2.8215, 2.8215, 3.998541], [2.821574, 6e-06, 1.99927], [-7.4e-05, 2.821506, 1.99927], [2.821426, -6e-06, 5.997811], [7.4e-05, 2.821494, 5.997811]]}}], "superlattice": {"thicknesses_A": {"CaSnO₃": 21.6, "KNbO₃": 26.0}, "atoms_held": [1, 3, 6, 8, 11, 14, 17, 20, 23, 26, 29, 31, 34, 36, 39, 42, 45, 48, 51, 53, 56, 59, 63, 66, 70, 73, 76, 79, 82, 85, 89, 92, 95, 98, 102, 105, 108, 111, 115, 118], "structure_before_relaxing_A": {"symbols": ["O", "O", "O", "O", "O", "O", "O", "O", "O", "O", "O", "O", "O", "O", "O", "O", "O", "O", "O", "O", "O", "O", "O", "O", "O", "O", "O", "O", "O", "O", "O", "O", "O", "Sn", "Sn", "Sn", "Sn", "Sn", "Sn", "Sn", "Sn", "Sn", "Sn", "Sn", "Ca", "Ca", "Ca", "Ca", "Ca", "Ca", "Ca", "Ca", "Ca", "Ca", "Ca", "O", "O", "O", "O", "O", "O", "O", "O", "O", "O", "O", "O", "O", "O", "O", "O", "O", "O", "O", "O", "O", "O", "O", "O", "O", "O", "O", "O", "O", "O", "O", "O", "O", "O", "O", "O", "O", "O", "O", "Nb", "Nb", "Nb", "Nb", "Nb", "Nb", "Nb", "Nb", "Nb", "Nb", "Nb", "Nb", "Nb", "K", "K", "K", "K", "K", "K", "K", "K", "K", "K", "K", "K", "K"], "cell": [[5.643, 0.0, 0.0], [0.0, 5.643, 0.0], [0.0, 0.0, 47.587971]], "positions": [[1.133574, 1.678957, 47.167535], [1.133574, 1.678957, 7.433185], [1.133574, 1.678957, 15.286806], [3.955074, 1.142543, 8.274058], [3.955074, 1.142543, 16.127679], [1.687926, 4.500457, 47.167535], [1.687926, 4.500457, 7.433185], [1.687926, 4.500457, 15.286806], [4.509426, 3.964043, 8.274058], [4.509426, 3.964043, 16.127679], [0.583394, 0.215783, 1.963405], [0.583394, 0.215783, 9.817026], [0.583394, 0.215783, 17.670647], [2.238106, 3.037283, 1.963405], [2.238106, 3.037283, 9.817026], [2.238106, 3.037283, 17.670647], [1.133574, 1.678957, 4.347247], [1.133574, 1.678957, 12.200868], [1.133574, 1.678957, 20.054489], [3.955074, 1.142543, 3.506374], [3.955074, 1.142543, 11.359995], [3.955074, 1.142543, 19.213616], [1.687926, 4.500457, 4.347247], [1.687926, 4.500457, 12.200868], [1.687926, 4.500457, 20.054489], [4.509426, 3.964043, 3.506374], [4.509426, 3.964043, 11.359995], [4.509426, 3.964043, 19.213616], [5.059606, 5.427217, 5.890216], [5.059606, 5.427217, 13.743837], [3.404894, 2.605717, 5.890216], [3.404894, 2.605717, 13.743837], [3.404894, 2.605717, 21.597458], [-0.0, -0.0, -0.0], [-0.0, -0.0, 7.853621], [-0.0, -0.0, 15.707242], [2.8215, 2.8215, 7.853621], [2.8215, 2.8215, 15.707242], [-0.0, -0.0, 3.926811], [-0.0, -0.0, 11.780432], [-0.0, -0.0, 19.634053], [2.8215, 2.8215, 3.926811], [2.8215, 2.8215, 11.780432], [2.8215, 2.8215, 19.634053], [2.88432, 5.371739, 1.963405], [2.88432, 5.371739, 9.817026], [2.88432, 5.371739, 17.670647], [5.58018, 2.550239, 1.963405], [5.58018, 2.550239, 9.817026], [5.58018, 2.550239, 17.670647], [2.75868, 0.271261, 5.890216], [2.75868, 0.271261, 13.743837], [0.06282, 3.092761, 5.890216], [0.06282, 3.092761, 13.743837], [0.06282, 3.092761, 21.597458], [1.410723, 1.410778, 23.596663], [1.410723, 1.410778, 31.593744], [1.410723, 1.410778, 39.590825], [4.232223, 1.410722, 23.596793], [4.232223, 1.410722, 31.593874], [4.232223, 1.410722, 39.590955], [4.232223, 1.410722, 6.5e-05], [1.410777, 4.232278, 23.596663], [1.410777, 4.232278, 31.593744], [1.410777, 4.232278, 39.590825], [4.232277, 4.232222, 23.596793], [4.232277, 4.232222, 31.593874], [4.232277, 4.232222, 39.590955], [4.232277, 4.232222, 6.5e-05], [0.000109, 3e-06, 25.595998], [0.000109, 3e-06, 33.593079], [0.000109, 3e-06, 41.59016], [2.821391, 2.821503, 25.595998], [2.821391, 2.821503, 33.593079], [2.821391, 2.821503, 41.59016], [1.410723, 1.410778, 27.595334], [1.410723, 1.410778, 35.592415], [1.410723, 1.410778, 43.589496], [4.232223, 1.410722, 27.595204], [4.232223, 1.410722, 35.592285], [4.232223, 1.410722, 43.589366], [1.410777, 4.232278, 27.595334], [1.410777, 4.232278, 35.592415], [1.410777, 4.232278, 43.589496], [4.232277, 4.232222, 27.595204], [4.232277, 4.232222, 35.592285], [4.232277, 4.232222, 43.589366], [5.642891, 5.642997, 21.597458], [5.642891, 5.642997, 29.594539], [5.642891, 5.642997, 37.59162], [5.642891, 5.642997, 45.588701], [2.821609, 2.821497, 29.594539], [2.821609, 2.821497, 37.59162], [2.821609, 2.821497, 45.588701], [-0.0, -0.0, 23.596728], [-0.0, -0.0, 31.593809], [-0.0, -0.0, 39.59089], [2.8215, 2.8215, 23.596728], [2.8215, 2.8215, 31.593809], [2.8215, 2.8215, 39.59089], [2.8215, 2.8215, -0.0], [-0.0, -0.0, 27.595269], [-0.0, -0.0, 35.59235], [-0.0, -0.0, 43.589431], [2.8215, 2.8215, 27.595269], [2.8215, 2.8215, 35.59235], [2.8215, 2.8215, 43.589431], [2.821574, 6e-06, 25.595998], [2.821574, 6e-06, 33.593079], [2.821574, 6e-06, 41.59016], [5.642926, 2.821506, 25.595998], [5.642926, 2.821506, 33.593079], [5.642926, 2.821506, 41.59016], [2.821426, 5.642994, 21.597458], [2.821426, 5.642994, 29.594539], [2.821426, 5.642994, 37.59162], [2.821426, 5.642994, 45.588701], [7.4e-05, 2.821494, 29.594539], [7.4e-05, 2.821494, 37.59162], [7.4e-05, 2.821494, 45.588701]]}, "structure_after_relaxing_A": {"symbols": ["O", "O", "O", "O", "O", "O", "O", "O", "O", "O", "O", "O", "O", "O", "O", "O", "O", "O", "O", "O", "O", "O", "O", "O", "O", "O", "O", "O", "O", "O", "O", "O", "O", "Sn", "Sn", "Sn", "Sn", "Sn", "Sn", "Sn", "Sn", "Sn", "Sn", "Sn", "Ca", "Ca", "Ca", "Ca", "Ca", "Ca", "Ca", "Ca", "Ca", "Ca", "Ca", "O", "O", "O", "O", "O", "O", "O", "O", "O", "O", "O", "O", "O", "O", "O", "O", "O", "O", "O", "O", "O", "O", "O", "O", "O", "O", "O", "O", "O", "O", "O", "O", "O", "O", "O", "O", "O", "O", "O", "Nb", "Nb", "Nb", "Nb", "Nb", "Nb", "Nb", "Nb", "Nb", "Nb", "Nb", "Nb", "Nb", "K", "K", "K", "K", "K", "K", "K", "K", "K", "K", "K", "K", "K"], "cell": [[5.643, 0.0, 0.0], [0.0, 5.643, 0.0], [0.0, 0.0, 47.587971]], "positions": [[1.263719, 1.623736, 47.464241], [1.133574, 1.678957, 7.433185], [1.133402, 1.674684, 15.264801], [3.955074, 1.142543, 8.274058], [3.939989, 1.135206, 16.121669], [1.641684, 4.406675, 47.470481], [1.687926, 4.500457, 7.433185], [1.68235, 4.50184, 15.291473], [4.509426, 3.964043, 8.274058], [4.500283, 3.972654, 16.154876], [0.520392, 0.185163, 1.987035], [0.583394, 0.215783, 9.817026], [0.559011, 0.232262, 17.661036], [2.343793, 2.968662, 1.96724], [2.238106, 3.037283, 9.817026], [2.244461, 3.012546, 17.651695], [1.13013, 1.680373, 4.342096], [1.133574, 1.678957, 12.200868], [1.027895, 1.734468, 20.000083], [3.936907, 1.122103, 3.512643], [3.955074, 1.142543, 11.359995], [3.953734, 1.176087, 19.22778], [1.691743, 4.499879, 4.331093], [1.687926, 4.500457, 12.200868], [1.540363, 4.397533, 19.935332], [4.523518, 3.945142, 3.508754], [4.509426, 3.964043, 11.359995], [4.43271, 3.993774, 19.338028], [5.054172, 5.420584, 5.895585], [5.059606, 5.427217, 13.743837], [3.411529, 2.600389, 5.896732], [3.404894, 2.605717, 13.743837], [3.202309, 2.794033, 21.669987], [0.002323, -0.019982, 0.009096], [0.0, 0.0, 7.853621], [-0.008951, 0.010491, 15.703809], [2.8215, 2.8215, 7.853621], [2.81797, 2.818165, 15.701672], [-0.015388, 0.000208, 3.940624], [0.0, 0.0, 11.780432], [-0.009697, 0.016109, 19.618486], [2.83462, 2.81898, 3.942828], [2.8215, 2.8215, 11.780432], [2.751982, 2.792114, 19.628788], [2.848062, 5.400819, 1.931692], [2.88432, 5.371739, 9.817026], [2.860799, 5.3661, 17.671636], [5.605063, 2.582179, 1.933494], [5.58018, 2.550239, 9.817026], [5.566314, 2.588139, 17.72874], [2.75265, 0.268696, 5.886947], [2.75868, 0.271261, 13.743837], [0.067822, 3.090969, 5.890436], [0.06282, 3.092761, 13.743837], [-0.005927, 3.118637, 21.546894], [1.355007, 1.4423, 23.464938], [1.410723, 1.410778, 31.593744], [1.408631, 1.457207, 39.582739], [4.208508, 1.369574, 23.725167], [4.232223, 1.410722, 31.593874], [4.232237, 1.457668, 39.597025], [4.055542, 1.297777, 0.332916], [1.394557, 4.171203, 23.449955], [1.410777, 4.232278, 31.593744], [1.415796, 4.274892, 39.582811], [4.259377, 4.187194, 23.727353], [4.232277, 4.232222, 31.593874], [4.227424, 4.27498, 39.597062], [4.37293, 4.052013, 0.347333], [0.101056, -0.014298, 25.605749], [0.000109, 3e-06, 33.593079], [0.022656, 0.010135, 41.582669], [2.767927, 2.815625, 25.599501], [2.821391, 2.821503, 33.593079], [2.796469, 2.83341, 41.590396], [1.451698, 1.411222, 27.625639], [1.410723, 1.410778, 35.592415], [1.411316, 1.396025, 43.620488], [4.276177, 1.4138, 27.571458], [4.232223, 1.410722, 35.592285], [4.227211, 1.397473, 43.535472], [1.452425, 4.234116, 27.627179], [1.410777, 4.232278, 35.592415], [1.418291, 4.209696, 43.621846], [4.270231, 4.236994, 27.575972], [4.232277, 4.232222, 35.592285], [4.232522, 4.211545, 43.536876], [5.39928, 5.51769, 21.696156], [5.647914, 5.643395, 29.594452], [5.642891, 5.642997, 37.59162], [5.522017, 5.636484, 45.549434], [2.850476, 2.820483, 29.598076], [2.821609, 2.821497, 37.59162], [2.952511, 2.81647, 45.605628], [-0.020943, 0.139079, 23.605742], [0.0, 0.0, 31.593809], [0.002566, -0.102568, 39.607193], [2.851005, 2.944583, 23.596156], [2.8215, 2.8215, 31.593809], [2.820607, 2.721272, 39.577997], [2.754663, 2.812317, -0.025957], [-0.10529, 0.006251, 27.597923], [0.0, 0.0, 35.59235], [-0.010117, 0.128873, 43.614452], [2.707096, 2.827781, 27.600336], [2.8215, 2.8215, 35.59235], [2.829214, 2.946445, 43.558345], [2.796176, 0.027936, 25.618091], [2.821574, 6e-06, 33.593079], [2.818406, 0.014525, 41.584141], [5.63002, 2.853413, 25.621828], [5.642926, 2.821506, 33.593079], [5.646021, 2.830103, 41.584589], [2.801717, 5.749491, 21.633194], [2.800785, 5.644868, 29.609628], [2.821426, 5.642994, 37.59162], [2.817608, 5.707651, 45.549621], [-0.024421, 2.823301, 29.607212], [7.4e-05, 2.821494, 37.59162], [-0.007287, 2.891004, 45.556035]]}}, "run_times": ["r²SCAN relaxation of a strained layer in the DFT code, 4 runs (20 atoms): 28 to 86 s each on 16 vCPUs (AMD EPYC, Intel Xeon).", "r²SCAN bands and permittivity of a strained layer in the DFT code, 2 runs (20 atoms): 53 to 67 s each on 16 vCPUs (AMD EPYC, Intel Xeon).", "r²SCAN, HSE06, dielectric-dependent hybrid and spin–orbit levels of a strained layer in the DFT code, 2 runs (20 atoms): 122 to 128 s each on 16 vCPUs (Intel Xeon).", "r²SCAN relaxation of the superlattice (120 atoms): 392 s on 16 vCPUs (Intel Xeon)."]}